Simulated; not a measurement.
{"material": "amorphous Dy₀.₇Hf₀.₃O₁.₆₅ on GaN", "family": "amorphous insulators on GaN and silicon carbide", "design": {"channel": "GaN", "host": "Dy", "guest": "Hf", "share": 0.3, "nitrogen": 0}, "what": "one periodic stack of amorphous Dy₀.₇Hf₀.₃O₁.₆₅ and GaN(0001), with two interfaces", "formula": "Dy28Ga120Hf12H18N120O75", "method": "Quenched from the melt with the learned potential PET-MAD, and partly relaxed in r²SCAN (our DFT code) with the channel's inner planes held. The barriers use this stack's line-up, HSE06 edges for the channel, and dielectric-dependent PBE0 edges for the vibrating glass. The channel is two mirrored halves, whose backs are capped with hydrogen and face each other across a gap.", "check_against_measurements": {"summary": "Barriers for holes were compared with 18 photoemission values from three groups, mostly of simple oxides on GaN. A change of insulator within one group's values was 0.63 eV off, against 1.03 eV for predicting no change, but among the metal oxides alone it was hardly better than predicting no change. Barriers for electrons failed the same check (1.6 eV off, no better than no change), and oxynitrides, the interface's own dipole and the other properties are unchecked.", "properties": {"barrier for holes": {"bar": "missed, with an error in a change of 0.63 eV, where 0.5 was allowed and predicting no change gives 1.03", "least_change_taken_as_resolved": "0.65 eV"}}, "failed": {"barrier for electrons": "an error in a change of 1.63 eV, against a bar of 0.50 and 1.60 for predicting no change"}}, "known_limit": "Against 12 measured cases on GaN and SiC, ten of this method's conduction edges were within about 0.8 eV, as often high as low. MgO's was about 3 eV too low, and that of an oxide of Al and Ti 1.5 eV too high. So a change in the barrier for electrons between insulators was no better than predicting none. Where our DFT code holds a lanthanide's 4f shell in the core, it uses pslibrary's PAW files with an added f projector. That projector was set by agreement with VASP, so a repeat in VASP isn't wholly independent.", "caveats": ["The learned potential treated Dy as Y. DFT has Dy with its 4f shell in the core, so the edges leave out any 4f levels.", "By our own rule, a cell is partly crystallised if its cations' strongest Bragg peak is over half a perfect crystal's. Glassy ones have 0.15 to 0.4 of it, and some lie between.", "The hybrid's gaps of these glasses can miss those of real films by about 2 eV either way. Silica's is 9.9 eV against a measured 8.9 (Afanas'ev and Stesmans, 2000), and MgO's barriers on GaN are 2.3 eV for holes and 0.1 for electrons, against a measured 1.2 and 2.8 (Supardan and colleagues, 2019)."], "quench_ps": 13.8, "partly_crystallised": false, "strongest_bragg_peak_of_the_cations": 0.374, "barriers_ev": {"electrons": 1.639, "holes": 1.076}, "r2scan_gap_at_one_k_point_ev": 2.42, "largest_force_left_ev_angstrom": 0.084, "structure_from_learned_potential": {"lattice_angstrom": [[9.567, 5.524, 0.0], [-9.567, 5.524, 0.0], [0.0, 0.0, 45.324]], "sites_fractional": [["Ga", 0.9962, 0.5015, 0.6091], ["Ga", 0.1631, 0.8351, 0.6173], ["Ga", 0.0009, 0.0005, 0.6196], ["Ga", 0.1651, 0.336, 0.6207], ["Ga", 0.3222, 0.6631, 0.6194], ["Ga", 0.3345, 0.1661, 0.6195], ["Ga", 0.4935, 0.5019, 0.6211], ["Ga", 0.6593, 0.8304, 0.6206], ["Ga", 0.5049, 0.0053, 0.6195], ["Ga", 0.6636, 0.3377, 0.6201], ["Ga", 0.8337, 0.6708, 0.6187], ["Ga", 0.8306, 0.1692, 0.6206], ["N", 0.1626, 0.6688, 0.603], ["N", 0.3341, 0.9994, 0.6047], ["N", 0.1662, 0.1694, 0.6057], ["N", 0.3288, 0.5004, 0.6051], ["N", 0.4934, 0.8312, 0.6058], ["N", 0.4977, 0.3371, 0.6057], ["N", 0.6638, 0.6666, 0.6057], ["N", 0.83, 0.0002, 0.6066], ["N", 0.6685, 0.1735, 0.6049], ["N", 0.8296, 0.5024, 0.6038], ["N", 0.9976, 0.8353, 0.6038], ["N", 0.9981, 0.3338, 0.6049], ["Ga", 0.1689, 0.6691, 0.5601], ["Ga", 0.3343, 0.0006, 0.5619], ["Ga", 0.1668, 0.1667, 0.5625], ["Ga", 0.3331, 0.4997, 0.5623], ["Ga", 0.4998, 0.8334, 0.5624], ["Ga", 0.4993, 0.3341, 0.5625], ["Ga", 0.6655, 0.6665, 0.5624], ["Ga", 0.8326, 0.9993, 0.5628], ["Ga", 0.6671, 0.1678, 0.5621], ["Ga", 0.8301, 0.5001, 0.5604], ["Ga", 0.9996, 0.8339, 0.5613], ["Ga", 0.9999, 0.3306, 0.561], ["N", 0.0, 0.5, 0.5476], ["N", 0.1667, 0.8333, 0.5476], ["N", 0.0, 0.0, 0.5476], ["N", 0.1667, 0.3333, 0.5476], ["N", 0.3333, 0.6667, 0.5476], ["N", 0.3333, 0.1667, 0.5476], ["N", 0.5, 0.5, 0.5476], ["N", 0.6667, 0.8333, 0.5476], ["N", 0.5, 0.0, 0.5476], ["N", 0.6667, 0.3333, 0.5476], ["N", 0.8333, 0.6667, 0.5476], ["N", 0.8333, 0.1667, 0.5476], ["Ga", 0.0, 0.5, 0.5044], ["Ga", 0.1667, 0.8333, 0.5044], ["Ga", 0.0, 0.0, 0.5044], ["Ga", 0.1667, 0.3333, 0.5044], ["Ga", 0.3333, 0.6667, 0.5044], ["Ga", 0.3333, 0.1667, 0.5044], ["Ga", 0.5, 0.5, 0.5044], ["Ga", 0.6667, 0.8333, 0.5044], ["Ga", 0.5, 0.0, 0.5044], ["Ga", 0.6667, 0.3333, 0.5044], ["Ga", 0.8333, 0.6667, 0.5044], ["Ga", 0.8333, 0.1667, 0.5044], ["N", 0.1667, 0.6667, 0.4903], ["N", 0.3333, 1.0, 0.4903], ["N", 0.1667, 0.1667, 0.4903], ["N", 0.3333, 0.5, 0.4903], ["N", 0.5, 0.8333, 0.4903], ["N", 0.5, 0.3333, 0.4903], ["N", 0.6667, 0.6667, 0.4903], ["N", 0.8333, 1.0, 0.4903], ["N", 0.6667, 0.1667, 0.4903], ["N", 0.8333, 0.5, 0.4903], ["N", 0.0, 0.8333, 0.4903], ["N", 1.0, 0.3333, 0.4903], ["Ga", 0.1667, 0.6667, 0.4471], ["Ga", 0.3333, 1.0, 0.4471], ["Ga", 0.1667, 0.1667, 0.4471], ["Ga", 0.3333, 0.5, 0.4471], ["Ga", 0.5, 0.8333, 0.4471], ["Ga", 0.5, 0.3333, 0.4471], ["Ga", 0.6667, 0.6667, 0.4471], ["Ga", 0.8333, 1.0, 0.4471], ["Ga", 0.6667, 0.1667, 0.4471], ["Ga", 0.8333, 0.5, 0.4471], ["Ga", 0.0, 0.8333, 0.4471], ["Ga", 1.0, 0.3333, 0.4471], ["N", 0.0, 0.5, 0.433], ["N", 0.1667, 0.8333, 0.433], ["N", 0.0, 0.0, 0.433], ["N", 0.1667, 0.3333, 0.433], ["N", 0.3333, 0.6667, 0.433], ["N", 0.3333, 0.1667, 0.433], ["N", 0.5, 0.5, 0.433], ["N", 0.6667, 0.8333, 0.433], ["N", 0.5, 0.0, 0.433], ["N", 0.6667, 0.3333, 0.433], ["N", 0.8333, 0.6667, 0.433], ["N", 0.8333, 0.1667, 0.433], ["Ga", 0.0, 0.5, 0.3898], ["Ga", 0.1667, 0.8333, 0.3898], ["Ga", 0.0, 0.0, 0.3898], ["Ga", 0.1667, 0.3333, 0.3898], ["Ga", 0.3333, 0.6667, 0.3898], ["Ga", 0.3333, 0.1667, 0.3898], ["Ga", 0.5, 0.5, 0.3898], ["Ga", 0.6667, 0.8333, 0.3898], ["Ga", 0.5, 0.0, 0.3898], ["Ga", 0.6667, 0.3333, 0.3898], ["Ga", 0.8333, 0.6667, 0.3898], ["Ga", 0.8333, 0.1667, 0.3898], ["N", 0.1667, 0.6667, 0.3757], ["N", 0.3333, 1.0, 0.3757], ["N", 0.1667, 0.1667, 0.3757], ["N", 0.3333, 0.5, 0.3757], ["N", 0.5, 0.8333, 0.3757], ["N", 0.5, 0.3333, 0.3757], ["N", 0.6667, 0.6667, 0.3757], ["N", 0.8333, 1.0, 0.3757], ["N", 0.6667, 0.1667, 0.3757], ["N", 0.8333, 0.5, 0.3757], ["N", 0.0, 0.8333, 0.3757], ["N", 1.0, 0.3333, 0.3757], ["H", 0.3333, 1.0, 0.3532], ["H", 0.1667, 0.1667, 0.3532], ["H", 0.3333, 0.5, 0.3532], ["H", 0.5, 0.8333, 0.3532], ["H", 0.6667, 0.6667, 0.3532], ["H", 0.6667, 0.1667, 0.3532], ["H", 0.8333, 0.5, 0.3532], ["H", 0.0, 0.8333, 0.3532], ["H", 1.0, 0.3333, 0.3532], ["Ga", 0.0009, 0.4934, 0.9981], ["Ga", 0.1677, 0.8281, 0.0086], ["Ga", 0.0018, 0.9956, 0.9996], ["Ga", 0.1653, 0.3246, 0.9997], ["Ga", 0.3358, 0.6627, 0.0009], ["Ga", 0.3277, 0.1577, 0.9972], ["Ga", 0.5042, 0.5044, 0.9996], ["Ga", 0.6705, 0.8328, 0.9997], ["Ga", 0.5057, 0.9995, 0.9972], ["Ga", 0.6657, 0.3297, 0.9997], ["Ga", 0.8337, 0.6598, 0.0023], ["Ga", 0.8335, 0.1673, 0.0004], ["N", 0.1666, 0.6606, 0.0146], ["N", 0.3372, 0.9965, 0.013], ["N", 0.1677, 0.1602, 0.0144], ["N", 0.3329, 0.4944, 0.014], ["N", 0.5025, 0.8334, 0.0135], ["N", 0.496, 0.3291, 0.0123], ["N", 0.6701, 0.6674, 0.0152], ["N", 0.8361, 0.9998, 0.0136], ["N", 0.6648, 0.1633, 0.0143], ["N", 0.8347, 0.4927, 0.0142], ["N", 0.001, 0.8294, 0.0153], ["N", 0.0017, 0.3308, 0.0144], ["Ga", 0.1662, 0.6633, 0.0582], ["Ga", 0.3366, 0.0025, 0.0575], ["Ga", 0.1674, 0.1663, 0.057], ["Ga", 0.3334, 0.4986, 0.057], ["Ga", 0.5008, 0.8342, 0.0567], ["Ga", 0.4995, 0.333, 0.0562], ["Ga", 0.6664, 0.6668, 0.0577], ["Ga", 0.8334, 0.0002, 0.0569], ["Ga", 0.6665, 0.1662, 0.0571], ["Ga", 0.8337, 0.4983, 0.0572], ["Ga", 0.9985, 0.8336, 0.0586], ["Ga", 0.0004, 0.333, 0.0571], ["N", 0.0, 0.5, 0.0714], ["N", 0.1667, 0.8333, 0.0714], ["N", 0.0, 0.0, 0.0714], ["N", 0.1667, 0.3333, 0.0714], ["N", 0.3333, 0.6667, 0.0714], ["N", 0.3333, 0.1667, 0.0714], ["N", 0.5, 0.5, 0.0714], ["N", 0.6667, 0.8333, 0.0714], ["N", 0.5, 0.0, 0.0714], ["N", 0.6667, 0.3333, 0.0714], ["N", 0.8333, 0.6667, 0.0714], ["N", 0.8333, 0.1667, 0.0714], ["Ga", 0.0, 0.5, 0.1146], ["Ga", 0.1667, 0.8333, 0.1146], ["Ga", 0.0, 0.0, 0.1146], ["Ga", 0.1667, 0.3333, 0.1146], ["Ga", 0.3333, 0.6667, 0.1146], ["Ga", 0.3333, 0.1667, 0.1146], ["Ga", 0.5, 0.5, 0.1146], ["Ga", 0.6667, 0.8333, 0.1146], ["Ga", 0.5, 0.0, 0.1146], ["Ga", 0.6667, 0.3333, 0.1146], ["Ga", 0.8333, 0.6667, 0.1146], ["Ga", 0.8333, 0.1667, 0.1146], ["N", 0.1667, 0.6667, 0.1287], ["N", 0.3333, 1.0, 0.1287], ["N", 0.1667, 0.1667, 0.1287], ["N", 0.3333, 0.5, 0.1287], ["N", 0.5, 0.8333, 0.1287], ["N", 0.5, 0.3333, 0.1287], ["N", 0.6667, 0.6667, 0.1287], ["N", 0.8333, 1.0, 0.1287], ["N", 0.6667, 0.1667, 0.1287], ["N", 0.8333, 0.5, 0.1287], ["N", 0.0, 0.8333, 0.1287], ["N", 1.0, 0.3333, 0.1287], ["Ga", 0.1667, 0.6667, 0.1719], ["Ga", 0.3333, 1.0, 0.1719], ["Ga", 0.1667, 0.1667, 0.1719], ["Ga", 0.3333, 0.5, 0.1719], ["Ga", 0.5, 0.8333, 0.1719], ["Ga", 0.5, 0.3333, 0.1719], ["Ga", 0.6667, 0.6667, 0.1719], ["Ga", 0.8333, 1.0, 0.1719], ["Ga", 0.6667, 0.1667, 0.1719], ["Ga", 0.8333, 0.5, 0.1719], ["Ga", 0.0, 0.8333, 0.1719], ["Ga", 1.0, 0.3333, 0.1719], ["N", 0.0, 0.5, 0.186], ["N", 0.1667, 0.8333, 0.186], ["N", 0.0, 0.0, 0.186], ["N", 0.1667, 0.3333, 0.186], ["N", 0.3333, 0.6667, 0.186], ["N", 0.3333, 0.1667, 0.186], ["N", 0.5, 0.5, 0.186], ["N", 0.6667, 0.8333, 0.186], ["N", 0.5, 0.0, 0.186], ["N", 0.6667, 0.3333, 0.186], ["N", 0.8333, 0.6667, 0.186], ["N", 0.8333, 0.1667, 0.186], ["Ga", 0.0, 0.5, 0.2292], ["Ga", 0.1667, 0.8333, 0.2292], ["Ga", 0.0, 0.0, 0.2292], ["Ga", 0.1667, 0.3333, 0.2292], ["Ga", 0.3333, 0.6667, 0.2292], ["Ga", 0.3333, 0.1667, 0.2292], ["Ga", 0.5, 0.5, 0.2292], ["Ga", 0.6667, 0.8333, 0.2292], ["Ga", 0.5, 0.0, 0.2292], ["Ga", 0.6667, 0.3333, 0.2292], ["Ga", 0.8333, 0.6667, 0.2292], ["Ga", 0.8333, 0.1667, 0.2292], ["N", 0.1667, 0.6667, 0.2433], ["N", 0.3333, 1.0, 0.2433], ["N", 0.1667, 0.1667, 0.2433], ["N", 0.3333, 0.5, 0.2433], ["N", 0.5, 0.8333, 0.2433], ["N", 0.5, 0.3333, 0.2433], ["N", 0.6667, 0.6667, 0.2433], ["N", 0.8333, 1.0, 0.2433], ["N", 0.6667, 0.1667, 0.2433], ["N", 0.8333, 0.5, 0.2433], ["N", 0.0, 0.8333, 0.2433], ["N", 1.0, 0.3333, 0.2433], ["H", 0.3333, 1.0, 0.2658], ["H", 0.1667, 0.1667, 0.2658], ["H", 0.3333, 0.5, 0.2658], ["H", 0.5, 0.8333, 0.2658], ["H", 0.6667, 0.6667, 0.2658], ["H", 0.6667, 0.1667, 0.2658], ["H", 0.8333, 0.5, 0.2658], ["H", 0.0, 0.8333, 0.2658], ["H", 1.0, 0.3333, 0.2658], ["O", 0.5259, 0.0077, 0.9556], ["O", 0.8864, 0.7144, 0.822], ["O", 0.0192, 0.1272, 0.7171], ["O", 0.6706, 0.5105, 0.9131], ["O", 0.1479, 0.3005, 0.9596], ["Dy", 0.1129, 0.034, 0.7521], ["O", 0.5598, 0.6378, 0.7237], ["O", 0.0317, 0.6439, 0.7101], ["O", 0.3418, 0.2912, 0.7242], ["O", 0.3643, 0.2069, 0.8469], ["O", 0.7426, 0.0768, 0.8408], ["O", 0.6445, 0.8249, 0.6614], ["Hf", 0.6824, 0.1786, 0.8087], ["Dy", 0.4542, 0.5634, 0.8722], ["O", 0.0375, 0.473, 0.844], ["Dy", 0.1443, 0.9475, 0.9282], ["Dy", 0.4792, 0.7836, 0.802], ["O", 0.1457, 0.3329, 0.6611], ["O", 0.0605, 0.3033, 0.9009], ["O", 0.1208, 0.8448, 0.7674], ["Hf", 0.3061, 0.2511, 0.8073], ["O", 0.8181, 0.3576, 0.9058], ["O", 0.359, 0.8601, 0.777], ["Dy", 0.9601, 0.8235, 0.8657], ["O", 0.3829, 0.8267, 0.7149], ["Hf", 0.4477, 0.0975, 0.866], ["Dy", 0.3639, 0.4803, 0.7503], ["O", 0.1621, 0.7724, 0.8322], ["O", 0.2431, 0.5311, 0.7185], ["Dy", 0.1955, 0.1899, 0.6851], ["O", 0.0347, 0.2138, 0.8404], ["O", 0.8946, 0.583, 0.8699], ["O", 0.8986, 0.7736, 0.9117], ["O", 0.3022, 0.59, 0.781], ["O", 0.8246, 0.1777, 0.9597], ["Dy", 0.9234, 0.5773, 0.9265], ["O", 0.3269, 0.6353, 0.8994], ["O", 0.4854, 0.1208, 0.7164], ["O", 0.1726, 0.2709, 0.7773], ["O", 0.5304, 0.0315, 0.6595], ["O", 0.8485, 0.6685, 0.6592], ["Hf", 0.6631, 0.9186, 0.8715], ["Dy", 0.8998, 0.273, 0.8693], ["Dy", 0.8904, 0.1635, 0.7472], ["O", 0.8424, 0.8011, 0.7091], ["O", 0.6673, 0.2555, 0.8512], ["Dy", 0.6727, 0.5637, 0.8066], ["O", 0.1381, 0.7411, 0.9172], ["O", 0.8966, 0.3383, 0.7202], ["O", 0.7126, 0.0316, 0.7188], ["O", 0.4871, 0.5198, 0.6617], ["O", 0.0223, 0.5013, 0.958], ["O", 0.2705, 0.6345, 0.6586], ["Dy", 0.1985, 0.6949, 0.7485], ["O", 0.7877, 0.6227, 0.7617], ["Hf", 0.006, 0.7909, 0.6884], ["Hf", 0.2463, 0.9314, 0.8014], ["Dy", 0.0838, 0.4675, 0.6873], ["O", 0.0352, 0.5504, 0.782], ["Hf", 0.6973, 0.4243, 0.8763], ["O", 0.8422, 0.6568, 0.9624], ["O", 0.6601, 0.4017, 0.7218], ["O", 0.6179, 0.7529, 0.9018], ["O", 0.0664, 0.0474, 0.8989], ["O", 0.1591, 0.9695, 0.7087], ["O", 0.2517, 0.9651, 0.8806], ["O", 0.6728, 0.8276, 0.9587], ["O", 0.3542, 0.3844, 0.9025], ["Dy", 0.3401, 0.9686, 0.6833], ["Dy", 0.4878, 0.8124, 0.9326], ["O", 0.1514, 0.8213, 0.6576], ["Hf", 0.6825, 0.1849, 0.9325], ["Dy", 0.1911, 0.2322, 0.8734], ["Dy", 0.8314, 0.9897, 0.6834], ["O", 0.6117, 0.707, 0.7848], ["O", 0.3358, 0.1192, 0.7745], ["Dy", 0.8345, 0.45, 0.7548], ["O", 0.3374, 0.6591, 0.9609], ["O", 0.0079, 0.9918, 0.6604], ["Dy", 0.4685, 0.3335, 0.9354], ["O", 0.4994, 0.76, 0.8478], ["O", 0.7624, 0.0751, 0.9037], ["Hf", 0.9695, 0.588, 0.822], ["O", 0.4847, 0.9386, 0.8869], ["O", 0.6527, 0.9956, 0.7858], ["O", 0.3157, 0.1301, 0.9566], ["O", 0.6828, 0.3703, 0.6601], ["Dy", 0.6907, 0.2173, 0.6883], ["O", 0.8881, 0.9578, 0.7664], ["O", 0.7765, 0.4282, 0.8057], ["Dy", 0.256, 0.7627, 0.8772], ["Dy", 0.5305, 0.9909, 0.7459], ["Hf", 0.4871, 0.2637, 0.7449], ["Dy", 0.1886, 0.4801, 0.933], ["Dy", 0.9645, 0.1232, 0.9332], ["O", 0.3069, 0.41, 0.8328], ["Dy", 0.1219, 0.4076, 0.8072], ["O", 0.6073, 0.5102, 0.8527], ["O", 0.8882, 0.2423, 0.793], ["O", 0.6525, 0.3132, 0.959], ["Hf", 0.7153, 0.6924, 0.9353], ["O", 0.1342, 0.0393, 0.8115], ["O", 0.8183, 0.8943, 0.8534], ["Dy", 0.6605, 0.5389, 0.6863], ["O", 0.4593, 0.0329, 0.8236], ["O", 0.477, 0.3908, 0.7807], ["O", 0.6346, 0.2208, 0.7668], ["O", 0.3345, 0.1476, 0.6594], ["Dy", 0.447, 0.6929, 0.6876], ["O", 0.0065, 0.9813, 0.9597], ["O", 0.5354, 0.5304, 0.9594], ["Dy", 0.8961, 0.0338, 0.8145], ["O", 0.8377, 0.1793, 0.6613], ["O", 0.5398, 0.2255, 0.9022], ["Hf", 0.7425, 0.7608, 0.7492]]}, "structure_after_r2scan": {"lattice_angstrom": [[9.567, 5.524, 0.0], [-9.567, 5.524, 0.0], [0.0, 0.0, 45.324]], "sites_fractional": [["Ga", 0.9976, 0.5019, 0.6098], ["Ga", 0.1643, 0.8351, 0.6176], ["Ga", 0.0021, 0.001, 0.6198], ["Ga", 0.1664, 0.3359, 0.6209], ["Ga", 0.3231, 0.6626, 0.6198], ["Ga", 0.3354, 0.1659, 0.6198], ["Ga", 0.4948, 0.502, 0.6212], ["Ga", 0.6604, 0.8302, 0.6208], ["Ga", 0.5062, 0.0056, 0.6198], ["Ga", 0.6648, 0.3382, 0.6202], ["Ga", 0.8351, 0.6709, 0.6188], ["Ga", 0.8314, 0.1698, 0.6208], ["N", 0.1641, 0.6693, 0.6032], ["N", 0.3353, 0.9995, 0.6048], ["N", 0.1676, 0.1695, 0.6058], ["N", 0.33, 0.5005, 0.6051], ["N", 0.4945, 0.8313, 0.6061], ["N", 0.4985, 0.3369, 0.6057], ["N", 0.6653, 0.6667, 0.6057], ["N", 0.831, 0.0006, 0.6067], ["N", 0.6694, 0.1738, 0.605], ["N", 0.831, 0.5028, 0.604], ["N", 0.999, 0.8357, 0.604], ["N", 0.9992, 0.3341, 0.605], ["Ga", 0.169, 0.6693, 0.5604], ["Ga", 0.3345, 0.0007, 0.5621], ["Ga", 0.1672, 0.167, 0.5626], ["Ga", 0.3333, 0.4998, 0.5624], ["Ga", 0.4995, 0.8333, 0.5627], ["Ga", 0.4994, 0.3341, 0.5626], ["Ga", 0.6658, 0.6666, 0.5626], ["Ga", 0.8328, 0.9995, 0.563], ["Ga", 0.6671, 0.1677, 0.5623], ["Ga", 0.8304, 0.5001, 0.5608], ["Ga", 0.9997, 0.834, 0.5615], ["Ga", 0.0001, 0.3307, 0.5613], ["N", 0.0, 0.5, 0.5476], ["N", 0.1667, 0.8333, 0.5476], ["N", 0.0, 0.0, 0.5476], ["N", 0.1667, 0.3333, 0.5476], ["N", 0.3333, 0.6667, 0.5476], ["N", 0.3333, 0.1667, 0.5476], ["N", 0.5, 0.5, 0.5476], ["N", 0.6667, 0.8333, 0.5476], ["N", 0.5, 0.0, 0.5476], ["N", 0.6667, 0.3333, 0.5476], ["N", 0.8333, 0.6667, 0.5476], ["N", 0.8333, 0.1667, 0.5476], ["Ga", 0.0, 0.5, 0.5044], ["Ga", 0.1667, 0.8333, 0.5044], ["Ga", 0.0, 0.0, 0.5044], ["Ga", 0.1667, 0.3333, 0.5044], ["Ga", 0.3333, 0.6667, 0.5044], ["Ga", 0.3333, 0.1667, 0.5044], ["Ga", 0.5, 0.5, 0.5044], ["Ga", 0.6667, 0.8333, 0.5044], ["Ga", 0.5, 0.0, 0.5044], ["Ga", 0.6667, 0.3333, 0.5044], ["Ga", 0.8333, 0.6667, 0.5044], ["Ga", 0.8333, 0.1667, 0.5044], ["N", 0.1667, 0.6667, 0.4903], ["N", 0.3333, 1.0, 0.4903], ["N", 0.1667, 0.1667, 0.4903], ["N", 0.3333, 0.5, 0.4903], ["N", 0.5, 0.8333, 0.4903], ["N", 0.5, 0.3333, 0.4903], ["N", 0.6667, 0.6667, 0.4903], ["N", 0.8333, 1.0, 0.4903], ["N", 0.6667, 0.1667, 0.4903], ["N", 0.8333, 0.5, 0.4903], ["N", 0.0, 0.8333, 0.4903], ["N", 1.0, 0.3333, 0.4903], ["Ga", 0.1667, 0.6667, 0.4471], ["Ga", 0.3333, 1.0, 0.4471], ["Ga", 0.1667, 0.1667, 0.4471], ["Ga", 0.3333, 0.5, 0.4471], ["Ga", 0.5, 0.8333, 0.4471], ["Ga", 0.5, 0.3333, 0.4471], ["Ga", 0.6667, 0.6667, 0.4471], ["Ga", 0.8333, 1.0, 0.4471], ["Ga", 0.6667, 0.1667, 0.4471], ["Ga", 0.8333, 0.5, 0.4471], ["Ga", 0.0, 0.8333, 0.4471], ["Ga", 1.0, 0.3333, 0.4471], ["N", 0.0, 0.5, 0.433], ["N", 0.1667, 0.8333, 0.433], ["N", 0.0, 0.0, 0.433], ["N", 0.1667, 0.3333, 0.433], ["N", 0.3333, 0.6667, 0.433], ["N", 0.3333, 0.1667, 0.433], ["N", 0.5, 0.5, 0.433], ["N", 0.6667, 0.8333, 0.433], ["N", 0.5, 0.0, 0.433], ["N", 0.6667, 0.3333, 0.433], ["N", 0.8333, 0.6667, 0.433], ["N", 0.8333, 0.1667, 0.433], ["Ga", 0.0, 0.5, 0.3898], ["Ga", 0.1667, 0.8333, 0.3898], ["Ga", 0.0, 0.0, 0.3898], ["Ga", 0.1667, 0.3333, 0.3898], ["Ga", 0.3333, 0.6667, 0.3898], ["Ga", 0.3333, 0.1667, 0.3898], ["Ga", 0.5, 0.5, 0.3898], ["Ga", 0.6667, 0.8333, 0.3898], ["Ga", 0.5, 0.0, 0.3898], ["Ga", 0.6667, 0.3333, 0.3898], ["Ga", 0.8333, 0.6667, 0.3898], ["Ga", 0.8333, 0.1667, 0.3898], ["N", 0.1667, 0.6667, 0.3757], ["N", 0.3333, 1.0, 0.3757], ["N", 0.1667, 0.1667, 0.3757], ["N", 0.3333, 0.5, 0.3757], ["N", 0.5, 0.8333, 0.3757], ["N", 0.5, 0.3333, 0.3757], ["N", 0.6667, 0.6667, 0.3757], ["N", 0.8333, 1.0, 0.3757], ["N", 0.6667, 0.1667, 0.3757], ["N", 0.8333, 0.5, 0.3757], ["N", 0.0, 0.8333, 0.3757], ["N", 1.0, 0.3333, 0.3757], ["H", 0.3333, 1.0, 0.3532], ["H", 0.1667, 0.1667, 0.3532], ["H", 0.3333, 0.5, 0.3532], ["H", 0.5, 0.8333, 0.3532], ["H", 0.6667, 0.6667, 0.3532], ["H", 0.6667, 0.1667, 0.3532], ["H", 0.8333, 0.5, 0.3532], ["H", 0.0, 0.8333, 0.3532], ["H", 1.0, 0.3333, 0.3532], ["Ga", 0.001, 0.4956, 0.998], ["Ga", 0.1681, 0.8299, 0.0082], ["Ga", 0.0019, 0.9975, 0.9993], ["Ga", 0.1655, 0.3265, 0.9994], ["Ga", 0.336, 0.6645, 0.0006], ["Ga", 0.328, 0.1594, 0.997], ["Ga", 0.5049, 0.5058, 0.9993], ["Ga", 0.6706, 0.834, 0.9995], ["Ga", 0.5063, 0.0009, 0.9969], ["Ga", 0.6659, 0.3311, 0.9993], ["Ga", 0.8341, 0.6615, 0.002], ["Ga", 0.8341, 0.1694, 1.0], ["N", 0.167, 0.6623, 0.0146], ["N", 0.3381, 0.9985, 0.0129], ["N", 0.1678, 0.162, 0.0143], ["N", 0.3337, 0.4962, 0.0138], ["N", 0.503, 0.8347, 0.0134], ["N", 0.4967, 0.3307, 0.0122], ["N", 0.6706, 0.6689, 0.015], ["N", 0.8362, 0.0016, 0.0134], ["N", 0.6656, 0.1651, 0.0141], ["N", 0.8346, 0.4943, 0.0141], ["N", 0.0011, 0.8312, 0.0152], ["N", 0.0019, 0.3326, 0.0143], ["Ga", 0.1663, 0.6636, 0.058], ["Ga", 0.3369, 0.0028, 0.0573], ["Ga", 0.1672, 0.1665, 0.0568], ["Ga", 0.3333, 0.4986, 0.0568], ["Ga", 0.501, 0.8344, 0.0565], ["Ga", 0.4993, 0.3332, 0.056], ["Ga", 0.6664, 0.667, 0.0575], ["Ga", 0.8336, 0.0005, 0.0566], ["Ga", 0.6666, 0.1665, 0.0568], ["Ga", 0.8335, 0.4983, 0.057], ["Ga", 0.9984, 0.8336, 0.0583], ["Ga", 0.0003, 0.3332, 0.0568], ["N", 0.0, 0.5, 0.0714], ["N", 0.1667, 0.8333, 0.0714], ["N", 0.0, 0.0, 0.0714], ["N", 0.1667, 0.3333, 0.0714], ["N", 0.3333, 0.6667, 0.0714], ["N", 0.3333, 0.1667, 0.0714], ["N", 0.5, 0.5, 0.0714], ["N", 0.6667, 0.8333, 0.0714], ["N", 0.5, 0.0, 0.0714], ["N", 0.6667, 0.3333, 0.0714], ["N", 0.8333, 0.6667, 0.0714], ["N", 0.8333, 0.1667, 0.0714], ["Ga", 0.0, 0.5, 0.1146], ["Ga", 0.1667, 0.8333, 0.1146], ["Ga", 0.0, 0.0, 0.1146], ["Ga", 0.1667, 0.3333, 0.1146], ["Ga", 0.3333, 0.6667, 0.1146], ["Ga", 0.3333, 0.1667, 0.1146], ["Ga", 0.5, 0.5, 0.1146], ["Ga", 0.6667, 0.8333, 0.1146], ["Ga", 0.5, 0.0, 0.1146], ["Ga", 0.6667, 0.3333, 0.1146], ["Ga", 0.8333, 0.6667, 0.1146], ["Ga", 0.8333, 0.1667, 0.1146], ["N", 0.1667, 0.6667, 0.1287], ["N", 0.3333, 1.0, 0.1287], ["N", 0.1667, 0.1667, 0.1287], ["N", 0.3333, 0.5, 0.1287], ["N", 0.5, 0.8333, 0.1287], ["N", 0.5, 0.3333, 0.1287], ["N", 0.6667, 0.6667, 0.1287], ["N", 0.8333, 1.0, 0.1287], ["N", 0.6667, 0.1667, 0.1287], ["N", 0.8333, 0.5, 0.1287], ["N", 0.0, 0.8333, 0.1287], ["N", 1.0, 0.3333, 0.1287], ["Ga", 0.1667, 0.6667, 0.1719], ["Ga", 0.3333, 1.0, 0.1719], ["Ga", 0.1667, 0.1667, 0.1719], ["Ga", 0.3333, 0.5, 0.1719], ["Ga", 0.5, 0.8333, 0.1719], ["Ga", 0.5, 0.3333, 0.1719], ["Ga", 0.6667, 0.6667, 0.1719], ["Ga", 0.8333, 1.0, 0.1719], ["Ga", 0.6667, 0.1667, 0.1719], ["Ga", 0.8333, 0.5, 0.1719], ["Ga", 0.0, 0.8333, 0.1719], ["Ga", 1.0, 0.3333, 0.1719], ["N", 0.0, 0.5, 0.186], ["N", 0.1667, 0.8333, 0.186], ["N", 0.0, 0.0, 0.186], ["N", 0.1667, 0.3333, 0.186], ["N", 0.3333, 0.6667, 0.186], ["N", 0.3333, 0.1667, 0.186], ["N", 0.5, 0.5, 0.186], ["N", 0.6667, 0.8333, 0.186], ["N", 0.5, 0.0, 0.186], ["N", 0.6667, 0.3333, 0.186], ["N", 0.8333, 0.6667, 0.186], ["N", 0.8333, 0.1667, 0.186], ["Ga", 0.0, 0.5, 0.2292], ["Ga", 0.1667, 0.8333, 0.2292], ["Ga", 0.0, 0.0, 0.2292], ["Ga", 0.1667, 0.3333, 0.2292], ["Ga", 0.3333, 0.6667, 0.2292], ["Ga", 0.3333, 0.1667, 0.2292], ["Ga", 0.5, 0.5, 0.2292], ["Ga", 0.6667, 0.8333, 0.2292], ["Ga", 0.5, 0.0, 0.2292], ["Ga", 0.6667, 0.3333, 0.2292], ["Ga", 0.8333, 0.6667, 0.2292], ["Ga", 0.8333, 0.1667, 0.2292], ["N", 0.1667, 0.6667, 0.2433], ["N", 0.3333, 1.0, 0.2433], ["N", 0.1667, 0.1667, 0.2433], ["N", 0.3333, 0.5, 0.2433], ["N", 0.5, 0.8333, 0.2433], ["N", 0.5, 0.3333, 0.2433], ["N", 0.6667, 0.6667, 0.2433], ["N", 0.8333, 1.0, 0.2433], ["N", 0.6667, 0.1667, 0.2433], ["N", 0.8333, 0.5, 0.2433], ["N", 0.0, 0.8333, 0.2433], ["N", 1.0, 0.3333, 0.2433], ["H", 0.3333, 1.0, 0.2658], ["H", 0.1667, 0.1667, 0.2658], ["H", 0.3333, 0.5, 0.2658], ["H", 0.5, 0.8333, 0.2658], ["H", 0.6667, 0.6667, 0.2658], ["H", 0.6667, 0.1667, 0.2658], ["H", 0.8333, 0.5, 0.2658], ["H", 0.0, 0.8333, 0.2658], ["H", 1.0, 0.3333, 0.2658], ["O", 0.5269, 0.0086, 0.9555], ["O", 0.886, 0.7159, 0.822], ["O", 0.018, 0.1276, 0.7173], ["O", 0.6721, 0.5125, 0.9129], ["O", 0.1479, 0.304, 0.9594], ["Dy", 0.1172, 0.0401, 0.7521], ["O", 0.5618, 0.6363, 0.7232], ["O", 0.0336, 0.6435, 0.7104], ["O", 0.3383, 0.2879, 0.7251], ["O", 0.367, 0.2084, 0.847], ["O", 0.7453, 0.0767, 0.8404], ["O", 0.6461, 0.8247, 0.6616], ["Hf", 0.6852, 0.18, 0.8086], ["Dy", 0.4549, 0.5646, 0.872], ["O", 0.0389, 0.4757, 0.8441], ["Dy", 0.1436, 0.9483, 0.9277], ["Dy", 0.4815, 0.7863, 0.8018], ["O", 0.1474, 0.3324, 0.6613], ["O", 0.0623, 0.3051, 0.9005], ["O", 0.1233, 0.8483, 0.7674], ["Hf", 0.3103, 0.2551, 0.8074], ["O", 0.8197, 0.3596, 0.9056], ["O", 0.3593, 0.8614, 0.7771], ["Dy", 0.9664, 0.8263, 0.8654], ["O", 0.3834, 0.8265, 0.7151], ["Hf", 0.4499, 0.0982, 0.8659], ["Dy", 0.3693, 0.4838, 0.751], ["O", 0.1595, 0.776, 0.8326], ["O", 0.2467, 0.532, 0.7191], ["Dy", 0.1961, 0.1897, 0.6856], ["O", 0.0369, 0.2179, 0.8403], ["O", 0.8936, 0.5843, 0.8695], ["O", 0.9003, 0.7757, 0.9115], ["O", 0.3034, 0.5928, 0.7811], ["O", 0.8255, 0.1797, 0.9593], ["Dy", 0.9217, 0.5786, 0.926], ["O", 0.3285, 0.6376, 0.8994], ["O", 0.4854, 0.1218, 0.7164], ["O", 0.1769, 0.2734, 0.7777], ["O", 0.5322, 0.0332, 0.6597], ["O", 0.8505, 0.6701, 0.6592], ["Hf", 0.6669, 0.9202, 0.8712], ["Dy", 0.9013, 0.2748, 0.8689], ["Dy", 0.8852, 0.1594, 0.7476], ["O", 0.8431, 0.8014, 0.7086], ["O", 0.6704, 0.2564, 0.8511], ["Dy", 0.6733, 0.5667, 0.8065], ["O", 0.1367, 0.7413, 0.9164], ["O", 0.8961, 0.3362, 0.7204], ["O", 0.711, 0.0305, 0.7187], ["O", 0.4888, 0.5203, 0.6617], ["O", 0.0211, 0.5046, 0.958], ["O", 0.2712, 0.6339, 0.659], ["Dy", 0.2, 0.6952, 0.7489], ["O", 0.7899, 0.6239, 0.7613], ["Hf", 0.0079, 0.7907, 0.6889], ["Hf", 0.2472, 0.9337, 0.8014], ["Dy", 0.0859, 0.465, 0.6882], ["O", 0.0368, 0.5527, 0.7822], ["Hf", 0.6972, 0.4254, 0.8759], ["O", 0.8434, 0.6593, 0.9622], ["O", 0.6612, 0.4012, 0.7216], ["O", 0.6193, 0.7546, 0.9015], ["O", 0.0678, 0.0492, 0.8986], ["O", 0.1596, 0.971, 0.7086], ["O", 0.2543, 0.9681, 0.8809], ["O", 0.6719, 0.828, 0.9586], ["O", 0.3551, 0.3859, 0.9022], ["Dy", 0.3411, 0.9683, 0.6836], ["Dy", 0.4884, 0.8136, 0.932], ["O", 0.152, 0.8221, 0.6578], ["Hf", 0.6836, 0.1868, 0.932], ["Dy", 0.1925, 0.234, 0.8731], ["Dy", 0.8328, 0.9919, 0.6836], ["O", 0.6092, 0.7057, 0.7836], ["O", 0.3388, 0.1213, 0.775], ["Dy", 0.8353, 0.4494, 0.7552], ["O", 0.3363, 0.6623, 0.9607], ["O", 0.0098, 0.9951, 0.6605], ["Dy", 0.4687, 0.335, 0.935], ["O", 0.5037, 0.7625, 0.8475], ["O", 0.7641, 0.0775, 0.9034], ["Hf", 0.9694, 0.5896, 0.8221], ["O", 0.4857, 0.9394, 0.887], ["O", 0.6563, 0.9972, 0.7849], ["O", 0.3151, 0.1317, 0.9564], ["O", 0.683, 0.3712, 0.6601], ["Dy", 0.6919, 0.2198, 0.6889], ["O", 0.8911, 0.9579, 0.7665], ["O", 0.7766, 0.431, 0.8055], ["Dy", 0.2569, 0.7653, 0.8769], ["Dy", 0.5301, 0.992, 0.7459], ["Hf", 0.4884, 0.2653, 0.7449], ["Dy", 0.1858, 0.4835, 0.9326], ["Dy", 0.9664, 0.1268, 0.9327], ["O", 0.3091, 0.4134, 0.8328], ["Dy", 0.1228, 0.4098, 0.807], ["O", 0.6068, 0.5097, 0.8523], ["O", 0.8907, 0.2454, 0.7931], ["O", 0.6535, 0.3147, 0.9587], ["Hf", 0.7165, 0.6945, 0.9348], ["O", 0.1363, 0.0426, 0.812], ["O", 0.8243, 0.8981, 0.8537], ["Dy", 0.6628, 0.5415, 0.6865], ["O", 0.4615, 0.0325, 0.8235], ["O", 0.4811, 0.3922, 0.7808], ["O", 0.6366, 0.2215, 0.7666], ["O", 0.3346, 0.1467, 0.6596], ["Dy", 0.449, 0.6939, 0.688], ["O", 0.0061, 0.9831, 0.9595], ["O", 0.5363, 0.5313, 0.9592], ["Dy", 0.9016, 0.0356, 0.8147], ["O", 0.8382, 0.1809, 0.6614], ["O", 0.5413, 0.228, 0.9019], ["Hf", 0.7454, 0.7618, 0.7489]]}, "definitions": "The barrier for holes is the channel's valence edge less the insulator's, and that for electrons is the insulator's conduction edge less the channel's. By our own rule, the glass's valence edge passes over one filled level for every 20 anions, which in oxides usually puts it 0.2 to 0.7 eV under the highest, and with nitrogen can put it further. Its conduction edge passes over up to as many empty levels that are spread over fewer than ten atoms.", "run_times": ["r²SCAN and HSE06 on the channel's crystal in our DFT code (4 atoms): 11 s on 16 vCPUs (Intel Xeon).", "melt, quench and vibrations of the glass with PET-MAD, 6 runs (98 atoms): 1,525 to 2,389 s each on 4 vCPUs (AMD EPYC).", "r²SCAN relaxation of the glass in our DFT code, 6 runs (98 atoms): 122 to 829 s each on 16 vCPUs (AMD EPYC).", "levels of the glass in our DFT code, once with HSE06 and twice with dielectric-dependent PBE0, 6 runs (98 atoms): 315 to 816 s each on 16 vCPUs (AMD EPYC, Intel Xeon).", "melt and quench of the insulator on the channel with PET-MAD, 10 runs (283 atoms): 979 to 1,652 s each on 16 vCPUs (AMD EPYC, Intel Xeon).", "r²SCAN relaxation of the stack in our DFT code, 10 runs (373 atoms): 483 to 778 s each on 16 vCPUs (Intel Xeon)."]}